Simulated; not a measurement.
{"step": "CH2CHCH* → CHCHCH* + H*", "face": "C54-TiSi₂(131)", "about": "Part of a network of reactions for the thermal atomic layer deposition of TiSi2 on itself. The slab was cut from the crystal at rev-vdW-DF2's lattice (a = 4.805, b = 8.267, c = 8.541 Å), and is 7.5 Å thick, with its lowest 50% of atoms held and Si and Ti outermost. In rev-vdW-DF2 its surface energy is 10% above that of the lowest face that was tried, (111), at chemical potentials midway between those of the film's equilibria with its two neighbouring solids. In rev-vdW-DF2's tests of this slab with Cl, CO and an adatom, a finer k-mesh than the energies' moved an energy of adsorption by up to 0.01 eV (0.8%), a wider cell (where the site was the same) by 0.008 eV (0.5%), and more held layers by 0.01 eV (0.7%), where the percentages are of those energies' mean size. By rev-vdW-DF2's static energies this ending would take up more Si even at the film's Si-poor limit, so a lone fragment here binds to a face that would probably be partly covered. The film is taken to be this form of the crystal, though it may grow in another, or be amorphous.", "method": "Plane-wave PAW DFT in our DFT code. rev-vdW-DF2 made the structures and vibrations, from starts that learned potentials proposed, and r²SCAN+rVV10, optB88-vdW and RPBE are single points on those structures. optB88-vdW is close kin to rev-vdW-DF2, so their agreement shows little, and RPBE has no dispersion, so it binds large fragments too weakly. A star marks what is adsorbed. Each fragment is alone in its cell on a clean face, where a film that grows is crowded and rough. Energies are electronic, with no zero-point energy unless they say so. The slab is Ti24Si48, with its lowest 36 atoms held, in a cell of 1.11 nm² by 25 Å, with a dipole correction. Its k-mesh is 2×2 shifted for structures and 3×3 shifted for energies, which are extrapolated from a Gaussian smearing of 0.2 eV. Each energy had a search for lower electronic states. rev-vdW-DF2's also tested for a magnet, and the other methods have spin only where it found one. Wavenumbers are with the slab held still, so by the reduced mass the stretch of a bond to one of its atoms is too low, by up to about half where that atom is much the lighter. Reactants and products are each at their lowest found, and apart, from runs that aren't among those timed here. Atoms count as bonded within 1.22 times the sum of their covalent radii plus 0.1 Å, and hollows of different stacking aren't told apart.", "search": "The learned potential PET-MAD began 18 scans and 40 guesses with the bonds half made, and refined the lowest, which it also tried at 24 other places. Another learned potential climbed from 32 copies of the lowest tops. DFT tried 3 of the lowest paths, and a lower one may exist. Moves between sites and conformers are taken to be faster than the step. One calculator jumped between all these structures, which is the likely cause of any warning on its trajectory's energy.", "known_errors": ["Against 15 barriers of small molecules on Ru, Rh, Ir and NiAl, derived from measurements (three are those of functionals that match molecular beams, one of them RPBE), the mean absolute error was 0.41 eV (46% of the mean size) in rev-vdW-DF2, 0.50 (55%) in r²SCAN+rVV10, 0.35 (39%) in optB88-vdW and 0.16 (18%) in RPBE. On average rev-vdW-DF2 put the 7 from the gas 0.56 eV (77%) too low, the 5 splittings on the surface 0.29 eV (31%) too low and the 3 recombinations 0.28 eV (22%) too high. In rev-vdW-DF2, 29 differences between them of over 0.2 eV (0.87 on average) were 58% off, and 86% had the right sign. So rev-vdW-DF2 missed our pass mark (0.2 eV and 25%, with differences under 50% off and 85% right in sign). RPBE met it. Trends between faces are barely tested. No measured case had a halogen, a precursor or a large ligand, or was on Mo or a silicide.", "A random 162 steps were searched again on PET-MAD alone, about three times as hard and from another seed. In rev-vdW-DF2 its top was over 0.1 eV lower (about 14% of a typical barrier) in 24, and that much higher in 11. Only 10 of the lower ones were converged saddles that lead to the products, and those were at most 0.5 eV lower.", "As a test of the program alone, VASP made r²SCAN+rVV10 single points on the same structures for 1099 steps of smaller fragments without spin. Its barriers differed from our DFT code's by a mean 0.004 eV (0.6% of their mean size), and by at most 0.03."], "outcome": "The top is a saddle that was converged on DFT's forces, with a negative curvature along its mode. DFT relaxations from its two sides gave the structures before and after it. Those could stop at 0.05 eV/Å, so either may be a shelf and no true minimum.", "top_above_the_reactants_eV": {"rev-vdW-DF2": 0.68, "r²SCAN+rVV10": 0.68, "optB88-vdW": 0.75, "RPBE": 0.84, "range": "0.16 eV, 22% of their mean size (0.07 eV without RPBE)"}, "reaction_energy_eV": {"rev-vdW-DF2": 0.11, "r²SCAN+rVV10": 0.13, "optB88-vdW": 0.14, "RPBE": 0.28, "range": "0.17 eV, 103% of their mean size (0.03 eV without RPBE)", "signs": "agree"}, "rates": {"about": "By transition-state theory, at kT/h over the highest in free energy of the top and the two sides, with no tunnelling, diffusion or count of equivalent paths. Where two fragments meet, a constant is per site, and is to be multiplied by both coverages. The adsorbate's atoms vibrate harmonically on a rigid slab, with imaginary modes and those under 50 cm⁻¹ raised to that, which understates the entropy of what is loosely bound.", "°C": [200, 300, 400], "forward": {"rev-vdW-DF2_zero_point_change_to_the_top_eV": -0.14, "rev-vdW-DF2_prefactor_over_the_top_at_300_°C_per_s": "1.9e+12", "log10_rate_constant_per_s": {"rev-vdW-DF2": [6.5, 7.5, 8.3], "r²SCAN+rVV10": [6.4, 7.5, 8.2], "optB88-vdW": [5.7, 6.9, 7.7], "RPBE": [4.7, 6.1, 7.0], "range": [1.8, 1.4, 1.3], "range_without_RPBE": [0.8, 0.6, 0.6]}}, "backward": {"rev-vdW-DF2_zero_point_change_to_the_top_eV": -0.02, "rev-vdW-DF2_prefactor_over_the_top_at_300_°C_per_s": "7.3e+12", "log10_rate_constant_per_s": {"rev-vdW-DF2": [7.0, 8.0, 8.8], "r²SCAN+rVV10": [7.2, 8.2, 8.9], "optB88-vdW": [6.5, 7.6, 8.4], "RPBE": [7.0, 8.1, 8.8], "range": [0.7, 0.6, 0.5], "range_without_RPBE": [0.7, 0.6, 0.5]}}}, "in_rev-vdW-DF2": {"apart": {"CH2CHCH*": "C to 1 Si and 2 Ti; H to 1 Ti; C to 1 Ti (×2)", "CHCHCH*": "C to 1 Si and 1 Ti; C to 1 Ti; C to 1 Si and 2 Ti", "H*": "H to 2 Ti"}, "along_the_path": {"before": {"eV_against_the_top_on_the_structures_mesh": -0.69, "parting_C5–H6_Å": 1.09, "bonded": "C to 1 Si and 2 Ti; H to 1 Ti; C to 1 Ti (×2)"}, "top": {"eV_against_the_top_on_the_structures_mesh": 0.0, "parting_C5–H6_Å": 1.44, "bonded": "C to 1 Si and 2 Ti; C to 1 Ti; C to 1 Si and 1 Ti; H to 1 Si and 1 Ti"}, "after": {"eV_against_the_top_on_the_structures_mesh": -0.09, "parting_C5–H6_Å": 1.91, "bonded": "C to 1 Si and 2 Ti; C to 1 Ti; C to 1 Si and 1 Ti; H to 1 Si and 1 Ti"}}, "at_the_top": {"bonds_to_the_slab_Å": {"C1–Si(s)": [1.9], "C1–Ti(s)": [2.27, 2.35], "C3–Ti(s)": [2.29], "C5–Si(s)": [2.03], "C5–Ti(s)": [2.19], "H6–Ti(s)": [1.83], "H6–Si(s)": [1.85]}, "own_bonds_Å": {"C1–H2": 1.11, "C1–C3": 1.43, "C3–H4": 1.1, "C3–C5": 1.43, "C5–H7": 1.1}, "bader_charge_e": -1.9, "bader_charges_e": {"C1": -1.03, "H2": 0.02, "C3": -0.13, "H4": 0.04, "C5": -0.68, "H6": -0.19, "H7": 0.06}, "work_function_eV": {"clean": 4.38, "with_it": 4.06}, "d_band_centre_of_the_bonded_atoms_when_clean_eV": 1.09, "largest_move_of_a_slab_atom_Å": 0.31, "wavenumbers_cm-1": "646i 223 284 331 400 455 511 664 715 811 874 952 991 1078 1184 1238 1348 1465 2835 3011 3023", "structure_Å": "C1 0.00 0.00 1.11; H2 -0.24 -0.97 1.59; C3 -0.29 1.15 1.92; H4 -0.72 0.99 2.91; C5 -0.10 2.48 1.43; H6 -1.26 3.09 0.86; H7 -0.05 3.30 2.15; Ti(s) -0.43 -1.45 -0.59; Ti(s) -1.39 1.51 -0.05; Si(s) 1.42 0.29 -0.11; Si(s) 0.88 2.71 -0.33; Si(s) -2.01 4.01 -0.56"}}, "run_times": ["a search for a fragment's poses with the learned potential PET-MAD (79 atoms): 505 s on 16 vCPUs (AMD EPYC).", "a search for a step's saddles with the learned potential PET-MAD (79 atoms): 727 s on 16 vCPUs (Intel Xeon).", "rev-vdW-DF2 search for a saddle and its ends in our DFT code, with the learned potential PET-MAD choosing the steps, 2 runs (79 atoms): 304 to 531 s each on 16 vCPUs (AMD EPYC).", "rev-vdW-DF2 relaxation of a slab in our DFT code (72 atoms): 31 s on 16 vCPUs (AMD EPYC).", "rev-vdW-DF2 single point on a slab in our DFT code, with a search for lower electronic states, 3 runs (72 to 79 atoms): 14 to 708 s each on 16 vCPUs (AMD EPYC, Intel Xeon).", "r²SCAN+rVV10 single point on a slab in our DFT code, with a search for lower electronic states, 2 runs (72 to 79 atoms): 104 to 114 s each on 16 vCPUs (AMD EPYC).", "optB88-vdW single point on a slab in our DFT code, with a search for lower electronic states, 2 runs (72 to 79 atoms): 31 to 50 s each on 16 vCPUs (AMD EPYC, Intel Xeon).", "RPBE single point on a slab in our DFT code, with a search for lower electronic states, 2 runs (72 to 79 atoms): 40 to 61 s each on 16 vCPUs (Intel Xeon).", "searches for saddles and their ends with a learned potential, and not DFT (79 atoms): 25 s on one shared H100.", "rev-vdW-DF2 force constants of an adsorbate by finite differences in our DFT code, 2 runs (79 atoms): 150 to 433 s each on 16 vCPUs (AMD EPYC, Intel Xeon)."]}